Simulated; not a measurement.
{"property": "hyperfine couplings of a paramagnetic defect, as ESR and ENDOR would see them", "host": "wurtzite GaN", "formula": "GaN", "defect": "As on a site of N next to a vacancy of N", "symbol": "As_N–v_N", "charge": 0, "spin_S": "1/2", "method": "Every coupling is calculated by DFT, and not measured, in the plane-wave PAW program VASP 6.6.1 (a patched build), with the tensors as in Szász, Hornos, Marsman and Gali (Phys. Rev. B 88, 075202). Each is under its method's name: the screened hybrid HSE06; DD-PBE0, an unscreened hybrid with a share of 1/ε∞ = 0.184 of exact exchange (with ε∞ from r²SCAN in our DFT code); the meta-GGA r²SCAN; or the GGA PBEsol. With less exact exchange a trapped carrier tends to spread further. The cell has 156 sites, on r²SCAN's lattice from our DFT code, with one mean-value k-point, a cutoff of 405 eV and the PAW files As_GW, Ga_d_GW and N. The starting structure and the spin came from an earlier search over sites, shapes and spins, in r²SCAN and HSE06 in our DFT code. HSE06 relaxed it at that spin, aiming at forces under 0.05 eV/Å. Each method was then made self-consistent at that one structure and spin, from HSE06's orbitals. To show the one k-point's error, which is probably smaller in the hybrids, PBEsol was also run on a 2×2×2 Monkhorst–Pack mesh. The contact term includes VASP's perturbative term for the core's polarisation at N, which VASP finds with a GGA's potential in every method. It leaves out the frozen core's polarisation at As and Ga. The calculation is scalar-relativistic, with no spin–orbit coupling, and so has no g shift and no orbital term. It has no vibrations either. Nuclear spins, moments and abundances are from EasySpin's table, after Stone (IAEA INDC(NDS)-0658 and 0650).", "lab_check": "For nuclei other than transition-metal guests' own, the method passed its check against 73 measured couplings of 45 centres: HSE06's median error in a coupling's size was 7%, with 65 within 30%. DD-PBE0's was 7%, r²SCAN's 10% and PBEsol's 19%. HSE06's median error in 16 measured quadrupole couplings' sizes was 8%, and 58 of 71 centres had the point group of their source's model. Signs weren't checked, and many of the measured values were read from abstracts or from others' tables. Another 8 measured centres have no finished calculation.", "known_error": "In tests in HSE06 on a few centres, the largest coupling of the atom with the most spin changed by up to 7% in a cell twice as large (5 centres, in SiC, AlN, Si₃N₄ and HfO₂), by up to 3% with a higher cutoff and finer grids (9 centres), and by under 1% when relaxed further (10). In the first two of those tests, weaker couplings changed by up to 11% and 6%. All of those were at the Γ point. For five more centres in smaller cells of InGaZnO₄, In₂O₃ and ZnO, three of them at a mean-value point, the higher cutoff and finer grids changed none by over 4%. In narrower gaps the spin reaches further, and the errors are larger: for Se⁺ in Si, in PBEsol, 512 sites on a mesh changed the nearest Si's coupling by about 20%, and a weaker one by over a factor of two. Each PAW file was tested on a few small radicals or free ions, against all-electron X2C in PySCF in the same functional, with the coupling's operator by our own code. Each isotope below has VASP's error in a for the worst test with s-like spin, and for the worst with pure p or d spin, whose a comes from polarisation alone, where there was such a test. Those errors are percentages of the all-electron HSE06 value, and a positive one lies on the side away from zero. With p or d spin, much of r²SCAN's and PBEsol's difference from HSE06 in a is this error in the core's treatment, so b and the atoms' spins compare the functionals more fairly. The field gradients weren't tested in that way. Quadrupole couplings of B, Zn, Ga, Ge and In may be somewhat off. Searching 61 defects again, with three times the random moves, found a lower state at 7 of their 183 stable charges (4%).", "definitions": "Couplings are for H = S·A·I, with the state's whole spin S, and include the sign of the isotope's magnetic moment. The isotropic part a is the contact term. The axial part b is half of the dipolar principal value of largest size, so an axial tensor has a + 2b along its axis and a − b across it. At g = 2, 28.0 MHz splits a line by 1 mT. Vzz is the electric field gradient's principal value of largest size, and η is |Vxx − Vyy|/|Vzz|. In the methods other than HSE06, b and Vzz are from the principal values whose axes lie nearest to HSE06's. An atom's spin is the net spin, in electrons, of all the space that is nearer to it than to any other atom, so a vacancy's is shared among its neighbours. The parts by angular momentum are those within its PAW sphere, which misses much of a diffuse orbital and can take in some of a neighbour's. Places are in Å from the defect's middle. They and the axes are in the Cartesian frame of the primitive cell below. A small v is a vacancy.", "structure_in_HSE06": {"in_words": "One As lies on a 4-fold site of N, with 4 Ga at 2.27 to 2.31 Å. A 4-fold site of N is empty, 2.98 Å from the As. Of the host's other atoms, these have drawn together: Ga–Ga from 3.18 to 2.61 Å.", "atoms_as_element_x_y_z_spin": ["As 0.00 0.88 1.20 0.00", "Ga 0.00 0.86 -1.11 0.14", "Ga -1.48 -1.86 -0.51 0.17", "Ga 1.49 -1.87 -0.51 0.17", "Ga 0.00 -0.77 -3.14 0.10", "Ga 0.00 -1.17 2.16 0.00", "Ga 1.80 1.98 2.09 0.00", "Ga -1.80 1.98 2.09 0.00"]}, "spin_on_all_atoms_by_element": {"HSE06": {"As": 0.0, "Ga": 0.64, "N": 0.36}, "DD-PBE0": {"As": 0.0, "Ga": 0.63, "N": 0.37}, "r²SCAN": {"As": 0.0, "Ga": 0.62, "N": 0.38}, "PBEsol": {"As": 0.0, "Ga": 0.61, "N": 0.39}, "PBEsol on the mesh": {"As": 0.0, "Ga": 0.61, "N": 0.39}}, "isotopes": {"⁷⁵As": {"I": "3/2", "γ/2π_MHz/T": 7.315, "Q_barn": 0.314, "natural_abundance_percent": 100.0, "tests_on_radicals": {"with s-like spin": {"all_electron_a_in_HSE06_MHz": 1127, "VASP's_error_percent": {"HSE06": 2, "r²SCAN": -3, "PBEsol": 3}}, "with pure p spin": {"all_electron_a_in_HSE06_MHz": -25.0, "VASP's_error_percent": {"HSE06": 43, "r²SCAN": 218, "PBEsol": -30}}, "VASP's_error_in_b_in_HSE06_percent": 1}}, "⁶⁹Ga": {"I": "3/2", "γ/2π_MHz/T": 10.248, "Q_barn": 0.171, "natural_abundance_percent": 60.108, "tests_on_radicals": {"with s-like spin": {"all_electron_a_in_HSE06_MHz": 1783, "VASP's_error_percent": {"HSE06": -1, "r²SCAN": -3, "PBEsol": 0}}, "with pure p spin": {"all_electron_a_in_HSE06_MHz": -310, "VASP's_error_percent": {"HSE06": 22, "r²SCAN": 31, "PBEsol": 5}}, "VASP's_error_in_b_in_HSE06_percent": -2}}, "¹⁴N": {"I": "1", "γ/2π_MHz/T": 3.078, "Q_barn": 0.02044, "natural_abundance_percent": 99.632, "tests_on_radicals": {"with s-like spin": {"all_electron_a_in_HSE06_MHz": 127, "VASP's_error_percent": {"HSE06": 2, "r²SCAN": 13, "PBEsol": 5}}, "with pure p spin": {"all_electron_a_in_HSE06_MHz": 26.2, "VASP's_error_percent": {"HSE06": 6, "r²SCAN": 67, "PBEsol": 22}}, "VASP's_error_in_b_in_HSE06_percent": 3}}}, "about_the_shells": "No symmetry was imposed on the runs. The approximate point group has those of the crystal's operations that keep the nearby atoms within 0.07 Å (0.2 Å in a flexible network, if its bonds match), and the main spins and their couplings within 15%, in HSE06 or on a mesh if one was run. Spins and tensors are averaged over it, since the supercell and its k-point often have less symmetry than the defect. Where they split like nuclei by more than that, the group found is too low. A shell is the nuclei of one element that lie about as far from the defect's middle and whose principal values match within about 5% of the largest, by symmetry or by chance. Its values are their mean, and its place, neighbours and axis are those of one of them. Only the defect's own atoms, those with the most spin and the most strongly coupled are given, and none that lies nearly as close to the defect's image in the next cell. The values are for one frozen structure, whose spin can be gathered on fewer atoms than ESR finds. A real centre that hops or tunnels between like distortions shows their average, and one on another of the host's sites may differ.", "approximate_point_group": "Cs", "shells": [{"nucleus": "⁷⁵As", "count": 1, "role": "the defect's own", "place_Å": "0.00 0.88 1.20", "from_the_nearest_atom_with_the_most_spin_Å": 3.56, "neighbours": "4 Ga at 2.27 to 2.31 Å", "spin_on_each_atom": {"HSE06": -0.004, "DD-PBE0": -0.004, "r²SCAN": -0.004, "PBEsol": -0.002, "PBEsol on the mesh": -0.002}, "spin_in_its_sphere_in_HSE06": {"s": -0.001, "p": -0.003}, "isotropic_a_MHz": {"HSE06": -21.1, "DD-PBE0": -18.8, "r²SCAN": -20.5, "PBEsol": -12.4, "PBEsol on the mesh": -11.2}, "axial_b_MHz": {"HSE06": -1.61, "DD-PBE0": -1.46, "r²SCAN": -1.53, "PBEsol": -1.0, "PBEsol on the mesh": -0.98}, "principal_values_in_HSE06_MHz": [-24.3, -19.7, -19.3], "axis_of_b_in_HSE06": "0.00 0.10 0.99", "quadrupole_coupling_eQVzz/h_MHz": {"HSE06": 47.4, "DD-PBE0": 47.4, "r²SCAN": 47.6, "PBEsol": 47.0, "PBEsol on the mesh": 46.3}, "η_in_HSE06": 0.34}, {"nucleus": "⁶⁹Ga", "count": 1, "place_Å": "0.00 0.86 -1.11", "from_the_nearest_atom_with_the_most_spin_Å": 3.15, "neighbours": "2 N at 1.96 to 1.97 Å, 1 As at 2.31 Å and 1 Ga at 2.61 Å", "spin_on_each_atom": {"HSE06": 0.143, "DD-PBE0": 0.14, "r²SCAN": 0.14, "PBEsol": 0.133, "PBEsol on the mesh": 0.13}, "spin_in_its_sphere_in_HSE06": {"s": 0.054, "p": 0.049, "d": 0.007}, "isotropic_a_MHz": {"HSE06": 1053, "DD-PBE0": 1045, "r²SCAN": 1065, "PBEsol": 1012, "PBEsol on the mesh": 980}, "axial_b_MHz": {"HSE06": 33.6, "DD-PBE0": 32.9, "r²SCAN": 34.4, "PBEsol": 29.2, "PBEsol on the mesh": 28.9}, "principal_values_in_HSE06_MHz": [1120, 1020, 1018], "axis_of_b_in_HSE06": "0.00 0.73 0.68", "quadrupole_coupling_eQVzz/h_MHz": {"HSE06": 13.9, "DD-PBE0": 13.9, "r²SCAN": 13.7, "PBEsol": 13.8, "PBEsol on the mesh": 14.0}, "η_in_HSE06": 0.05}, {"nucleus": "⁶⁹Ga", "count": 2, "role": "the one with the most spin in HSE06", "place_Å": "-1.48 -1.86 -0.51", "neighbours": "3 N at 1.94 to 1.99 Å", "spin_on_each_atom": {"HSE06": 0.172, "DD-PBE0": 0.168, "r²SCAN": 0.165, "PBEsol": 0.153, "PBEsol on the mesh": 0.155}, "spin_in_its_sphere_in_HSE06": {"s": 0.039, "p": 0.055, "d": 0.007}, "isotropic_a_MHz": {"HSE06": 751, "DD-PBE0": 748, "r²SCAN": 774, "PBEsol": 733, "PBEsol on the mesh": 733}, "axial_b_MHz": {"HSE06": 37.2, "DD-PBE0": 36.4, "r²SCAN": 37.2, "PBEsol": 32.4, "PBEsol on the mesh": 32.9}, "principal_values_in_HSE06_MHz": [825, 715, 712], "axis_of_b_in_HSE06": "0.96 0.23 -0.13", "quadrupole_coupling_eQVzz/h_MHz": {"HSE06": 27.5, "DD-PBE0": 27.5, "r²SCAN": 26.5, "PBEsol": 27.5, "PBEsol on the mesh": 27.3}, "η_in_HSE06": 0.32}, {"nucleus": "⁶⁹Ga", "count": 1, "place_Å": "0.00 -0.77 -3.14", "from_the_nearest_atom_with_the_most_spin_Å": 3.21, "neighbours": "3 N at 1.95 to 1.97 Å and 1 Ga at 2.61 Å", "spin_on_each_atom": {"HSE06": 0.1, "DD-PBE0": 0.099, "r²SCAN": 0.095, "PBEsol": 0.093, "PBEsol on the mesh": 0.097}, "spin_in_its_sphere_in_HSE06": {"s": 0.024, "p": 0.036, "d": 0.009}, "isotropic_a_MHz": {"HSE06": 463, "DD-PBE0": 460, "r²SCAN": 464, "PBEsol": 434, "PBEsol on the mesh": 469}, "axial_b_MHz": {"HSE06": 26.6, "DD-PBE0": 26.1, "r²SCAN": 26.5, "PBEsol": 23.0, "PBEsol on the mesh": 23.7}, "principal_values_in_HSE06_MHz": [516, 438, 435], "axis_of_b_in_HSE06": "0.00 0.38 0.92", "quadrupole_coupling_eQVzz/h_MHz": {"HSE06": 20.5, "DD-PBE0": 20.6, "r²SCAN": 20.2, "PBEsol": 21.0, "PBEsol on the mesh": 20.7}, "η_in_HSE06": 0.67}, {"nucleus": "⁶⁹Ga", "count": 1, "place_Å": "-0.01 0.98 -5.81", "from_the_nearest_atom_with_the_most_spin_Å": 6.19, "neighbours": "4 N at 1.92 to 1.94 Å", "spin_on_each_atom": {"HSE06": 0.01, "DD-PBE0": 0.011, "r²SCAN": 0.011, "PBEsol": 0.011, "PBEsol on the mesh": 0.011}, "spin_in_its_sphere_in_HSE06": {"s": 0.003, "p": 0.007, "d": 0.002}, "isotropic_a_MHz": {"HSE06": 56.5, "DD-PBE0": 58.5, "r²SCAN": 64.4, "PBEsol": 65.9, "PBEsol on the mesh": 71.4}, "axial_b_MHz": {"HSE06": 4.95, "DD-PBE0": 5.02, "r²SCAN": 5.32, "PBEsol": 5.13, "PBEsol on the mesh": 5.0}, "principal_values_in_HSE06_MHz": [66.4, 51.6, 51.4], "axis_of_b_in_HSE06": "0.00 0.30 0.95", "quadrupole_coupling_eQVzz/h_MHz": {"HSE06": 3.62, "DD-PBE0": 3.61, "r²SCAN": 3.59, "PBEsol": 3.59, "PBEsol on the mesh": 3.59}, "η_in_HSE06": 0.14}, {"nucleus": "⁶⁹Ga", "count": 2, "place_Å": "-3.19 -4.57 -0.57", "from_the_nearest_atom_with_the_most_spin_Å": 3.2, "neighbours": "4 N at 1.94 to 1.95 Å", "spin_on_each_atom": {"HSE06": 0.006, "DD-PBE0": 0.006, "r²SCAN": 0.006, "PBEsol": 0.007, "PBEsol on the mesh": 0.006}, "spin_in_its_sphere_in_HSE06": {"s": 0.002, "p": 0.003, "d": 0.001}, "isotropic_a_MHz": {"HSE06": 42.7, "DD-PBE0": 44.8, "r²SCAN": 48.8, "PBEsol": 54.2, "PBEsol on the mesh": 46.5}, "axial_b_MHz": {"HSE06": 2.21, "DD-PBE0": 2.23, "r²SCAN": 2.32, "PBEsol": 2.21, "PBEsol on the mesh": 2.17}, "principal_values_in_HSE06_MHz": [47.1, 40.6, 40.3], "axis_of_b_in_HSE06": "0.84 0.21 -0.50", "quadrupole_coupling_eQVzz/h_MHz": {"HSE06": -2.69, "DD-PBE0": -2.69, "r²SCAN": -2.69, "PBEsol": -2.67, "PBEsol on the mesh": -2.7}, "η_in_HSE06": 0.73}, {"nucleus": "¹⁴N", "count": 1, "place_Å": "0.00 1.05 -3.89", "from_the_nearest_atom_with_the_most_spin_Å": 4.7, "neighbours": "4 Ga at 1.92 to 1.97 Å", "spin_on_each_atom": {"HSE06": 0.08, "DD-PBE0": 0.08, "r²SCAN": 0.083, "PBEsol": 0.077, "PBEsol on the mesh": 0.079}, "spin_in_its_sphere_in_HSE06": {"s": 0.01, "p": 0.051}, "isotropic_a_MHz": {"HSE06": 29.9, "DD-PBE0": 29.2, "r²SCAN": 31.7, "PBEsol": 27.1, "PBEsol on the mesh": 28.0}, "core's_part_of_a_in_HSE06_MHz": -3.44, "axial_b_MHz": {"HSE06": 3.8, "DD-PBE0": 3.79, "r²SCAN": 3.95, "PBEsol": 3.5, "PBEsol on the mesh": 3.57}, "principal_values_in_HSE06_MHz": [37.5, 26.1, 26.0], "axis_of_b_in_HSE06": "0.00 -0.65 0.76", "quadrupole_coupling_eQVzz/h_MHz": {"HSE06": -0.15, "DD-PBE0": -0.15, "r²SCAN": -0.15, "PBEsol": -0.15, "PBEsol on the mesh": -0.16}, "η_in_HSE06": 0.64}, {"nucleus": "⁶⁹Ga", "count": 2, "place_Å": "-1.59 3.70 -0.58", "from_the_nearest_atom_with_the_most_spin_Å": 5.56, "neighbours": "4 N at 1.94 to 1.96 Å", "spin_on_each_atom": {"HSE06": 0.005, "DD-PBE0": 0.005, "r²SCAN": 0.005, "PBEsol": 0.005, "PBEsol on the mesh": 0.005}, "spin_in_its_sphere_in_HSE06": {"s": 0.002, "p": 0.002, "d": 0.001}, "isotropic_a_MHz": {"PBEsol": 44.2, "PBEsol on the mesh": 33.4}, "axial_b_MHz": {"HSE06": 1.71, "DD-PBE0": 1.73, "r²SCAN": 1.78, "PBEsol": 1.69, "PBEsol on the mesh": 1.84}, "principal_values_in_HSE06_MHz": [37.3, 32.2, 32.1], "axis_of_b_in_HSE06": "0.23 0.88 0.41", "quadrupole_coupling_eQVzz/h_MHz": {"HSE06": 6.3, "DD-PBE0": 6.22, "r²SCAN": 6.08, "PBEsol": 5.91, "PBEsol on the mesh": 5.92}, "η_in_HSE06": 0.31}], "agreement_between_methods": {"about": "Each is against HSE06. The overlap is 1 − Σ|s − s′|/Σ(|s| + |s′|) over all atoms, and is 1 where their spins are the same. The counts and the mean are over the shells above that have a principal value of 5 MHz or more in HSE06, and the mean is of the changes' sizes, in the principal value whose axis lies nearest to that of HSE06's largest.", "DD-PBE0": {"overlap_of_the_atoms'_spins": 0.99, "shells_with_the_same_sign_of_a": "8 of 8", "same_strongest_shell": true, "mean_change_in_the_largest_principal_value_percent": 4}, "r²SCAN": {"overlap_of_the_atoms'_spins": 0.97, "shells_with_the_same_sign_of_a": "8 of 8", "same_strongest_shell": true, "mean_change_in_the_largest_principal_value_percent": 7}, "PBEsol": {"overlap_of_the_atoms'_spins": 0.94, "shells_with_the_same_sign_of_a": "8 of 8", "same_strongest_shell": true, "mean_change_in_the_largest_principal_value_percent": 16}}, "host_crystal": {"space_group": "P6_3mc", "primitive_cell_Å": ["3.1839 0.0000 0.0000", "-1.5920 2.7574 0.0000", "0.0000 0.0000 5.1846"], "supercell_matrix": [[3, -1, 1], [-2, -3, 2], [1, -2, -2]], "nearest_image_Å": 12.6}, "run_times": ["a rough start in PBEsol or PBEsol+U, an HSE06 relaxation, and the couplings in HSE06 and then in the three other methods, and in PBEsol on a mesh, in VASP (155 atoms): 13,487 s on 32 vCPUs (AMD EPYC)."]}